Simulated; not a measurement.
{"formula": "Bi2Se3", "space_group": "R-3m", "property": "the elastic constants, and the bulk, shear and Young's moduli", "method": {"name": "small strains, starting from the crystal as relaxed in vdW-DF3-opt2", "program": "VASP 6.6.1", "run_in": "vdW-DF3-opt2", "as_run": ["VASP strained the relaxed crystal, in vdW-DF3-opt2."], "by_quantity": ["bulk modulus: vdW-DF3-opt2, Hill's mean"], "in_general": "The cell is strained slightly along each independent direction, its atoms are relaxed, and the elastic constants are read from the stresses, in the ground state's own method and magnetic order. The moduli are Hill's means for a dense polycrystal at 0 K. They say how a perfect crystal gives at first, and nothing of when it yields or breaks. Our DFT code, VASP or ABINIT gives the forces and stresses, and our own scripts fit the constants to them. Outside our DFT code they also relax the atoms, and they correct VASP's stress for its cutoff."}, "notes": ["VASP strained the relaxed crystal, in vdW-DF3-opt2."], "values": {"bulk_modulus_in_GPa": 38, "shear_modulus_in_GPa": 23, "Young's_modulus_in_GPa": 57}, "structure": {"cell": {"a": 4.167, "c": 28.677}, "sites": [["Bi", "6c", 0, 0, 0.4007], ["Se", "3a", 0, 0, 0], ["Se", "6c", 0, 0, 0.2109]], "relaxed_in": "vdW-DF3-opt2", "starting_structure": "a measured one from the Crystallography Open Database"}, "notes_on_the_results": {"notes": ["Elastic constants in GPa (atoms relaxed under strains of about 1%, x along a and y in the plane of a and b): C₁₁ = 84.1, C₁₂ = 23.5, C₁₃ = 24.1, C₃₃ = 43.0, C₄₄ = 26.2, C₁₄ = −13.4.", "A polycrystal, by Hill's mean: bulk modulus 37.5 GPa, shear modulus 22.8 GPa, Young's modulus 56.9 GPa, Poisson's ratio 0.25."]}, "run_times": {"this_calculation": ["The learned potential PET-OMat, finite-difference Hessian to precondition DFT's relaxation, 5 runs (5 atoms): 8 to 11 s each on 4 vCPUs (Intel Xeon), summing to 50 s.", "VASP, vdW-DF3-opt2 relaxation in a fixed cell for the elastic constants, 5 runs (5 atoms, 16×16×16 k-mesh): from 5.3 min (2 steps) to 40 min (3 steps) on 16 vCPUs, summing to 2.5 h.", "VASP, vdW-DF3-opt2 single point for the elastic constants (5 atoms, 16×16×16 k-mesh): 3.3 min on 16 vCPUs (AMD EPYC).", "Together these used 42 vCPU-hours."]}}